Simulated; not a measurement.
{"material": "amorphous SiO₂/largely crystalline HfO₂ with an oxide layer of 75% C and 25% Dy", "family": "dipole layers between amorphous silica and largely crystalline hafnia", "design": {"dopant": "Dy", "codopant": "C", "share": 75}, "added_cations_1e14_per_cm2": {"C": 5.44, "Dy": 1.81}, "method": "Learned potentials made this structure. NEP89 quenched the two films, and PET-MAD relaxed them, and then, with every mass set to 25 u, melted the middle of the stack at 5000 K, held it at 3200 K for 4.5 ps, cooled it to 1400 K in 9 ps and then to 100 K, and relaxed it. r²SCAN in our DFT code at 500 eV (PAW, Γ point, dipole correction) then relaxed it for up to 12 steps, towards 0.12 eV/Å. Atoms tagged 0 stayed where the potentials put them, and those tagged 2 moved as one body. The undoped stacks' and crystalline oxides' values were calculated beforehand in our DFT code, with the same PAW files. A threshold shift is the vacuum step of a blank, which is the same stack with a layer of HfO₂, less this stack's. The learned potential is poor for open 4f shells, so it melted Y in place of Dy, and only the DFT relaxation tells the two apart. There Dy is trivalent, with its 4f electrons held in the core, so their levels are left out of the gap. In trials with C alone, no chain of bonds joined the silica to the hafnia in 12 of 16 cells. The shift of such a cell is that of two separate faces with the oxide between them, and not of a bonded gate stack. About half of the carbon was free CO₂.", "check_against_measurements": "This method missed its check: for six elements, differences between mean shifts were 0.32 V off, where 0.25 was allowed and predicting no change gives 0.44. That supports a large change's direction, and not its size. The other quantities are unchecked. No measured shift was compared for C. Measured with Dy alone, in other stacks: about −0.25 V from a 1 nm cap, of which an unknown share reached the interface (Van Elshocht et al., Journal of Vacuum Science and Technology B 27, 209, 2009).", "limits": "There is no silicon channel, gate metal or fixed charge, and the layer was put at the interface by hand. The potentials have no explicit long-range electrostatics. PET-MAD's energies favour large dipoles more than r²SCAN's do, so it probably exaggerates differences between layers. The slab's free faces can set its gap. The melt's height is fixed by an assumed volume for each oxide, which the added thickness mostly repeats.", "note": "This is one small glass. Its step scatters from glass to glass by 0.6 to 1.2 V, depending on the layer, so only the mean of many is a prediction. A state's shares are as our DFT code divides it among the atoms, and another division would give other shares.", "caution": "Some of these results are doubtful; see the notes after them.", "zero_of_the_shifts": "The blank only adds HfO₂ to HfO₂, which should shift nothing, yet its vacuum step lies 0.26 ± 0.05 V from that of the stack with no layer, for an unknown cause. So the zero of these shifts is unsure by about that much, and those from the blank were mostly more negative than the measured ones.", "r2SCAN": {"vacuum_step_hafnia_less_silica_eV": -0.835, "slab_gap_eV": 4.446, "highest_filled_state_shares": {"O": 0.95, "Si": 0.0, "Hf": 0.05, "Dy": 0.0, "C": 0.0}, "lowest_empty_state_shares": {"O": 0.39, "Si": 0.0, "Hf": 0.6, "Dy": 0.0, "C": 0.0}, "threshold_shift_V": -1.088, "largest_force_left_eV_per_angstrom": 0.113, "dopants": {"C": {"effective_coordination_number": 2.31, "oxygen_bond_angstrom": 1.201, "share_of_its_oxygens_on_Si": 0.07, "share_of_its_oxygens_on_Hf": 0.21}, "Dy": {"effective_coordination_number": 5.02, "oxygen_bond_angstrom": 2.233, "share_of_its_oxygens_on_Si": 0.1, "share_of_its_oxygens_on_Hf": 0.6}}, "Si_O_Si_bridges": 47, "oxygens_on_one_Si": 2, "O_O_bonds": 0}, "structure_from_the_learned_potentials": {"cell_angstrom": [10.5, 10.5, 30.0], "elements": "O O O O O Si O Si O O O O Si O Si O Si O Si O O O O Si O Si Si Si O Si O O O Si O Si Si O Si Si O O Si O O Si O Si O O O O O O O Si Si O O O O Si O O O O O O Si O O Si O O O O Hf O Hf Hf Hf Hf O O O O O O O Hf O O O O O O Hf O Hf Hf O O O O O O Hf O O O O Hf O Hf O O O Hf O Hf O O O O Hf O O O O O Hf Hf Hf O O Hf Hf O O Hf O Hf Hf Hf Dy C C O O C O O Dy O O O O C O O O O O C O O C", "tags": "11101000101010011001111111101001000111111101001000110011101000000100001011211122222121222121112122121111212211212121222222112212221211111211211211111111111111111111111", "positions_angstrom": [[3.945, 2.015, 10.1], [2.527, 7.782, 9.953], [5.617, 6.027, 11.521], [7.817, 4.798, 7.996], [10.035, 3.506, 12.048], [1.522, 1.25, 6.245], [5.402, 3.393, 7.739], [4.64, 0.647, 6.376], [4.596, 9.634, 15.096], [2.52, 8.545, 5.425], [4.078, 4.763, 9.755], [1.077, 5.396, 6.726], [4.377, 0.582, 9.445], [9.558, 6.74, 7.957], [8.636, 4.002, 6.84], [9.396, 1.006, 9.281], [2.777, 7.704, 11.559], [3.071, 0.876, 6.131], [10.462, 2.067, 8.598], [3.934, 8.743, 12.027], [1.51, 8.119, 12.443], [7.486, 6.633, 9.733], [4.017, 0.995, 12.498], [9.573, 5.0, 11.635], [0.225, 0.963, 11.516], [0.286, 7.404, 13.229], [4.783, 10.108, 12.103], [1.106, 8.886, 6.142], [8.04, 5.38, 12.043], [4.436, 5.568, 5.744], [0.708, 10.421, 5.682], [0.686, 2.868, 9.794], [4.964, 9.688, 5.742], [10.241, 6.297, 6.538], [1.336, 2.779, 5.639], [8.618, 8.959, 11.936], [4.298, 5.145, 11.305], [8.275, 0.074, 11.797], [3.637, 2.347, 11.68], [9.526, 0.224, 10.704], [3.136, 6.133, 11.857], [9.616, 5.147, 10.018], [2.011, 4.146, 6.272], [9.645, 9.079, 10.609], [1.316, 8.785, 7.769], [4.153, 4.334, 8.224], [2.098, 2.72, 11.992], [5.995, 3.208, 6.215], [0.04, 7.7, 5.76], [4.352, 5.691, 7.365], [0.02, 6.042, 12.391], [9.504, 8.429, 13.179], [7.597, 3.036, 6.109], [9.241, 5.176, 5.87], [3.008, 10.223, 9.312], [0.637, 2.522, 11.373], [7.113, 6.502, 11.301], [9.753, 3.099, 7.581], [7.327, 7.998, 11.865], [5.626, 4.54, 5.35], [3.855, 8.33, 7.664], [4.02, 8.399, 6.034], [4.667, 7.1, 5.298], [5.421, 1.825, 5.611], [1.115, 1.322, 7.79], [5.342, 10.375, 10.578], [2.792, 3.655, 7.625], [5.012, 0.698, 7.96], [2.661, 8.774, 8.686], [3.067, 4.83, 5.23], [4.423, 3.72, 12.088], [8.626, 5.834, 8.926], [5.485, 3.012, 20.431], [5.703, 5.595, 21.042], [2.227, 2.029, 24.769], [9.225, 0.399, 21.085], [5.65, 6.602, 19.055], [9.546, 1.481, 17.11], [7.477, 8.427, 24.342], [2.226, 5.841, 23.247], [0.477, 8.428, 24.344], [0.477, 3.176, 24.344], [7.477, 6.954, 22.954], [8.025, 10.378, 18.855], [0.476, 9.678, 22.76], [0.636, 0.115, 16.272], [0.478, 1.705, 22.954], [5.728, 7.282, 24.768], [0.477, 4.428, 22.761], [7.673, 9.53, 20.674], [9.225, 9.721, 24.715], [6.032, 0.259, 20.859], [2.344, 3.118, 20.685], [5.533, 2.851, 17.16], [9.226, 2.029, 24.768], [9.238, 3.089, 20.753], [3.978, 8.427, 24.345], [7.476, 1.704, 22.954], [7.369, 9.058, 17.3], [5.726, 5.84, 23.246], [5.887, 7.565, 17.253], [7.452, 5.366, 19.057], [7.094, 7.95, 19.578], [9.403, 8.295, 20.562], [2.226, 7.28, 24.77], [0.506, 2.846, 19.043], [5.726, 0.591, 23.244], [9.227, 7.28, 24.769], [5.771, 10.266, 17.734], [9.049, 9.961, 16.292], [3.975, 4.426, 22.763], [0.529, 9.558, 20.731], [7.476, 9.678, 22.758], [2.371, 6.838, 19.282], [3.975, 9.677, 22.761], [2.048, 0.442, 21.141], [2.224, 9.722, 24.718], [2.226, 0.592, 23.245], [0.477, 6.955, 22.955], [9.227, 0.592, 23.243], [5.726, 2.031, 24.769], [5.726, 4.472, 24.72], [0.494, 0.208, 19.07], [9.179, 5.539, 21.102], [7.476, 3.176, 24.344], [3.977, 1.704, 22.955], [8.979, 7.693, 17.6], [3.976, 6.953, 22.958], [7.474, 4.428, 22.761], [2.224, 4.471, 24.721], [7.402, 4.013, 20.568], [9.227, 5.841, 23.245], [5.785, 1.262, 19.164], [1.778, 8.159, 20.508], [0.449, 3.585, 15.519], [2.052, 1.519, 19.503], [3.978, 4.304, 20.712], [9.226, 4.47, 24.718], [2.239, 5.584, 21.07], [9.324, 1.606, 19.254], [5.727, 9.722, 24.717], [0.466, 4.291, 20.571], [9.021, 6.696, 19.38], [3.977, 3.176, 24.345], [0.251, 8.334, 16.43], [3.564, 5.952, 15.19], [6.948, 4.891, 14.629], [4.162, 7.914, 19.235], [0.585, 7.129, 14.763], [10.103, 4.015, 16.179], [3.646, 7.109, 15.143], [2.064, 7.887, 17.55], [4.094, 8.919, 17.237], [9.257, 4.479, 16.828], [3.796, 1.22, 18.693], [6.809, 9.339, 15.238], [3.501, 4.802, 15.258], [9.934, 0.408, 16.559], [7.477, 2.46, 19.101], [0.408, 5.831, 19.136], [4.681, 2.115, 15.136], [3.94, 5.344, 18.96], [5.917, 9.891, 13.295], [5.101, 2.486, 16.139], [6.63, 6.005, 14.66], [7.244, 3.771, 14.613], [5.746, 9.606, 14.596]]}, "structure_after_r2SCAN": {"cell_angstrom": [10.5, 10.5, 30.0], "elements": "O O O O O Si O Si O O O O Si O Si O Si O Si O O O O Si O Si Si Si O Si O O O Si O Si Si O Si Si O O Si O O Si O Si O O O O O O O Si Si O O O O Si O O O O O O Si O O Si O O O O Hf O Hf Hf Hf Hf O O O O O O O Hf O O O O O O Hf O Hf Hf O O O O O O Hf O O O O Hf O Hf O O O Hf O Hf O O O O Hf O O O O O Hf Hf Hf O O Hf Hf O O Hf O Hf Hf Hf Dy C C O O C O O Dy O O O O C O O O O O C O O C", "tags": "11101000101010011001111111101001000111111101001000110011101000000100001011211122222121222121112122121111212211212121222222112212221211111211211211111111111111111111111", "positions_angstrom": [[3.915, 2.028, 10.075], [2.522, 7.769, 9.935], [5.582, 6.037, 11.5], [7.817, 4.798, 7.996], [10.035, 3.558, 12.061], [1.522, 1.25, 6.245], [5.402, 3.393, 7.739], [4.64, 0.647, 6.376], [4.543, 9.64, 14.904], [2.52, 8.545, 5.425], [4.053, 4.766, 9.752], [1.077, 5.396, 6.726], [4.349, 0.596, 9.426], [9.558, 6.74, 7.957], [8.636, 4.002, 6.84], [9.375, 1.02, 9.252], [2.749, 7.702, 11.542], [3.071, 0.876, 6.131], [10.462, 2.067, 8.598], [3.916, 8.734, 12.0], [1.462, 8.148, 12.379], [7.466, 6.625, 9.714], [3.97, 0.983, 12.449], [9.553, 5.05, 11.664], [0.149, 0.997, 11.516], [0.246, 7.508, 13.24], [4.75, 10.109, 12.048], [1.106, 8.886, 6.142], [7.998, 5.38, 12.024], [4.436, 5.568, 5.744], [0.708, 10.421, 5.682], [0.658, 2.879, 9.796], [4.964, 9.688, 5.742], [10.241, 6.297, 6.538], [1.336, 2.779, 5.639], [8.562, 8.998, 11.901], [4.267, 5.147, 11.303], [8.203, 0.102, 11.729], [3.603, 2.351, 11.657], [9.479, 0.246, 10.675], [3.102, 6.134, 11.856], [9.623, 5.202, 10.045], [2.011, 4.146, 6.272], [9.606, 9.103, 10.587], [1.316, 8.785, 7.769], [4.153, 4.334, 8.224], [2.069, 2.719, 11.98], [5.995, 3.208, 6.215], [0.04, 7.7, 5.76], [4.352, 5.691, 7.365], [-0.069, 6.104, 12.484], [9.462, 8.534, 13.159], [7.597, 3.036, 6.109], [9.241, 5.176, 5.87], [2.983, 10.231, 9.302], [0.6, 2.545, 11.377], [7.08, 6.502, 11.279], [9.753, 3.099, 7.581], [7.306, 7.998, 11.839], [5.626, 4.54, 5.35], [3.855, 8.33, 7.664], [4.02, 8.399, 6.034], [4.667, 7.1, 5.298], [5.421, 1.825, 5.611], [1.115, 1.322, 7.79], [5.32, 10.373, 10.533], [2.792, 3.655, 7.625], [5.012, 0.698, 7.96], [2.661, 8.774, 8.686], [3.067, 4.83, 5.23], [4.396, 3.717, 12.074], [8.626, 5.834, 8.926], [5.47, 3.413, 20.403], [5.62, 6.006, 20.938], [2.153, 2.439, 24.666], [9.147, 0.812, 20.968], [5.578, 6.951, 18.973], [9.462, 1.913, 16.997], [7.403, 8.837, 24.239], [2.151, 6.251, 23.144], [0.402, 8.838, 24.242], [0.403, 3.586, 24.241], [7.403, 7.364, 22.851], [7.85, 10.842, 18.776], [0.402, 10.088, 22.657], [0.479, 0.522, 16.065], [0.403, 2.115, 22.851], [5.654, 7.692, 24.665], [0.403, 4.838, 22.658], [7.591, 9.942, 20.592], [9.15, 10.131, 24.612], [5.946, 0.668, 20.772], [2.241, 3.523, 20.632], [5.63, 3.053, 16.871], [9.152, 2.439, 24.665], [9.171, 3.492, 20.656], [3.903, 8.837, 24.242], [7.402, 2.114, 22.851], [7.261, 9.428, 17.293], [5.652, 6.25, 23.143], [5.844, 7.875, 17.161], [7.401, 5.774, 18.968], [6.994, 8.386, 19.452], [9.318, 8.726, 20.441], [2.152, 7.69, 24.667], [0.434, 3.276, 18.941], [5.652, 1.001, 23.14], [9.152, 7.69, 24.666], [5.582, 10.598, 17.645], [8.903, 10.376, 16.269], [3.9, 4.836, 22.66], [0.456, 9.988, 20.62], [7.402, 10.088, 22.655], [2.286, 7.225, 19.184], [3.9, 10.087, 22.658], [1.975, 0.858, 21.019], [2.15, 10.132, 24.615], [2.152, 1.002, 23.142], [0.403, 7.365, 22.852], [9.152, 1.002, 23.14], [5.652, 2.441, 24.666], [5.652, 4.882, 24.617], [0.42, 0.626, 18.945], [9.106, 5.95, 21.006], [7.402, 3.586, 24.242], [3.903, 2.114, 22.852], [8.92, 8.1, 17.521], [3.902, 7.363, 22.855], [7.4, 4.838, 22.658], [2.149, 4.881, 24.618], [7.343, 4.421, 20.489], [9.153, 6.251, 23.142], [5.748, 1.66, 19.073], [1.669, 8.56, 20.378], [0.766, 4.05, 15.591], [1.987, 1.964, 19.399], [3.912, 4.656, 20.614], [9.152, 4.88, 24.614], [2.179, 5.992, 20.957], [9.247, 2.028, 19.144], [5.653, 10.132, 24.614], [0.396, 4.701, 20.482], [8.96, 7.107, 19.293], [3.902, 3.586, 24.242], [0.15, 8.744, 16.326], [3.622, 5.937, 15.299], [7.06, 4.653, 14.602], [4.077, 8.256, 19.108], [0.573, 7.361, 14.78], [10.319, 4.512, 16.071], [3.614, 7.093, 15.439], [1.936, 8.3, 17.464], [4.021, 9.132, 17.068], [9.369, 4.996, 16.539], [3.778, 1.889, 18.654], [6.763, 9.589, 15.187], [3.635, 4.791, 15.157], [9.804, 0.823, 16.443], [7.406, 2.902, 18.988], [0.324, 6.224, 19.036], [4.539, 2.02, 15.101], [3.878, 5.693, 18.856], [5.937, 9.934, 13.184], [5.074, 2.528, 15.986], [6.572, 5.701, 14.728], [7.528, 3.599, 14.485], [5.723, 9.707, 14.486]]}, "notes_on_the_results": {"known_limit": "Where our DFT code holds a lanthanide's 4f shell in the core, it uses pslibrary's PAW files with an added f projector. That projector was set by agreement with VASP, so a repeat in VASP isn't wholly independent. "}, "run_times": ["melt and quench of 2 cells with the learned potential PET-MAD, 64 runs (167 atoms): 2,157 to 5,094 s each on 4 vCPUs (AMD EPYC, Intel Xeon).", "r²SCAN relaxation in our DFT code, 122 runs (167 atoms): 182 to 1,385 s each on 16 vCPUs (AMD EPYC, Intel Xeon).", "HSE06 single point in our DFT code, 4 runs (167 atoms): 470 to 719 s each on 16 vCPUs (AMD EPYC).", "r²SCAN relaxation in our DFT code (167 atoms): 643 s on 16 vCPUs (AMD EPYC)."]}